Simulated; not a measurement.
{"material": "amorphous SiO₂/largely crystalline HfO₂ with an oxide layer of 50% Dy and 50% Zr, at 3.6×10¹⁴ cations/cm²", "family": "thinner and thicker dipole layers between amorphous silica and largely crystalline hafnia", "design": {"dopant": "Dy", "codopant": "Zr", "share": 50, "cations": 4}, "added_cations_1e14_per_cm2": {"Dy": 1.81, "Zr": 1.81}, "method": "Learned potentials made this structure. NEP89 quenched the two films, and PET-MAD relaxed them, and then, with every mass set to 25 u, melted the middle of the stack at 5000 K, held it at 3200 K for 4.5 ps, cooled it to 1400 K in 9 ps and then to 100 K, and relaxed it. r²SCAN in our DFT code at 500 eV (PAW, Γ point, dipole correction) then relaxed it for up to 12 steps, towards 0.12 eV/Å. Atoms tagged 0 stayed where the potentials put them, and those tagged 2 moved as one body. The undoped stacks' and crystalline oxides' values were calculated beforehand in our DFT code, with the same PAW files. A threshold shift is the vacuum step of a blank, which is the same stack with a layer of HfO₂, less this stack's. The learned potential is poor for open 4f shells, so it melted Y in place of Dy, and only the DFT relaxation tells the two apart. There Dy is trivalent, with its 4f electrons held in the core, so their levels are left out of the gap. The blank's layer has as many cations as this one. What HSE06 adds to the blank is taken from a blank with eight. No cell was tested for whether bonds still join the silica to the hafnia.", "check_against_measurements": "At this dose the method failed its check. With La, Al and Y, mean shifts from the blank were 0.165 V off, where predicting no shift gives 0.166, though the three came out in the measured order. From the stack with no layer, which wasn't the check's zero, they were 0.05 V off. The measured values were interpolated or scaled from other doses, and the other elements and quantities are unchecked at this one. Measured with Dy alone, in other stacks: about −0.25 V from a 1 nm cap, of which an unknown share reached the interface (Van Elshocht et al., Journal of Vacuum Science and Technology B 27, 209, 2009). No measured shift was compared for Zr.", "limits": "There is no silicon channel, gate metal or fixed charge, and the layer was put at the interface by hand. The potentials have no explicit long-range electrostatics. PET-MAD's energies favour large dipoles more than r²SCAN's do, so it probably exaggerates differences between layers. The slab's free faces can set its gap. The melt's height is fixed by an assumed volume for each oxide, which the added thickness mostly repeats.", "note": "This is one small glass. Its step scatters from glass to glass by 0.6 to 1.2 V, depending on the layer, so only the mean of many is a prediction. A state's shares are as our DFT code divides it among the atoms, and another division would give other shares.", "caution": "Some of these results are doubtful; see the notes after them.", "zero_of_the_shifts": "The blank only adds HfO₂ to HfO₂, which should shift nothing, yet its vacuum step lies 0.21 ± 0.05 V from that of the stack with no layer, for an unknown cause. So the zero of these shifts is unsure by about that much, and those from the blank were mostly more negative than the measured ones. This layer's mean shift is negative from the blank and positive from the stack with no layer, so the calculation doesn't show which way it moves a threshold.", "threshold_shift_of_all_cells_V": {"mean": -0.064, "standard_error": 0.065, "cells": 128, "mean_from_the_stack_with_no_layer": 0.15}, "r2SCAN": {"vacuum_step_hafnia_less_silica_eV": -1.679, "slab_gap_eV": 4.417, "highest_filled_state_shares": {"O": 0.95, "Si": 0.0, "Hf": 0.05, "Dy": 0.0, "Zr": 0.0}, "lowest_empty_state_shares": {"O": 0.4, "Si": 0.0, "Hf": 0.59, "Dy": 0.0, "Zr": 0.01}, "threshold_shift_V": 0.692, "largest_force_left_eV_per_angstrom": 0.088, "dopants": {"Dy": {"effective_coordination_number": 4.95, "oxygen_bond_angstrom": 2.244, "share_of_its_oxygens_on_Si": 0.33, "share_of_its_oxygens_on_Hf": 0.67}, "Zr": {"effective_coordination_number": 5.26, "oxygen_bond_angstrom": 2.068, "share_of_its_oxygens_on_Si": 0.27, "share_of_its_oxygens_on_Hf": 0.82}}, "Si_O_Si_bridges": 45, "oxygens_on_one_Si": 6, "O_O_bonds": 0}, "structure_from_the_learned_potentials": {"cell_angstrom": [10.5, 10.5, 28.0], "elements": "O O Si O O O O O O Si Si O Si Si Si O O O Si O O O Si O O O Si Si O O Si O O O Si O Si O O Si O O O O O Si O Si O Si Si O O Si Si Si O O O O O Si O O O O Si Si O O O O Hf Hf O Hf O O Hf O Hf O O Hf Hf O Hf O Hf O O O O O O Hf O O O O O Hf O Hf O O Hf Hf O O Hf O O O O O O O O O Hf O O O O Hf O O Hf Hf Hf O O Hf O Hf Hf O O O O O Hf O Dy O O Zr Dy O O O O O Zr", "tags": "10000100011111010100010000011110100100011101110110011100100100010010101011121212111122212122221111112211112121212221212212112212111122222222112211111111111", "positions_angstrom": [[4.935, 4.229, 10.168], [2.27, 1.735, 8.436], [4.449, 5.534, 6.238], [8.019, 7.15, 5.245], [8.524, 3.012, 6.47], [10.141, 5.477, 10.479], [5.318, 6.712, 5.497], [0.569, 9.319, 8.686], [6.514, 10.289, 7.736], [3.042, 0.794, 9.538], [3.331, 6.537, 11.991], [5.842, 8.654, 9.802], [0.88, 0.073, 11.743], [0.926, 7.871, 13.34], [6.81, 8.898, 8.553], [8.485, 1.102, 13.031], [5.598, 1.404, 5.873], [8.334, 9.036, 9.165], [6.651, 0.181, 6.138], [6.735, 7.722, 7.443], [9.37, 0.597, 7.889], [5.526, 2.572, 12.057], [8.494, 4.187, 7.583], [1.124, 5.967, 8.361], [9.398, 8.479, 6.936], [2.342, 7.92, 7.214], [1.857, 1.486, 6.848], [10.08, 3.839, 10.135], [4.51, 1.273, 10.045], [0.971, 3.628, 13.606], [8.699, 1.424, 11.483], [7.057, 4.287, 8.283], [3.047, 2.921, 12.117], [2.818, 5.676, 6.144], [5.484, 4.293, 8.628], [1.284, 0.986, 13.088], [4.62, 2.615, 6.37], [8.17, 0.663, 5.701], [8.886, 5.684, 7.166], [5.651, 8.658, 11.423], [2.267, 6.962, 13.153], [6.869, 8.017, 12.225], [1.88, 10.378, 6.616], [4.29, 7.796, 11.71], [9.964, 0.474, 11.045], [1.215, 5.472, 9.896], [4.791, 5.529, 7.833], [2.047, 2.488, 13.333], [5.441, 10.23, 11.889], [1.972, 9.331, 7.849], [1.638, 6.504, 6.894], [9.249, 2.949, 11.182], [4.915, 2.851, 18.247], [4.418, 3.728, 11.665], [9.27, 1.555, 6.566], [6.573, 7.714, 5.824], [2.405, 6.204, 10.68], [0.367, 1.914, 6.289], [4.869, 4.063, 5.638], [7.273, 1.21, 10.69], [4.868, 2.918, 7.972], [9.285, 6.987, 6.284], [3.149, 9.836, 8.841], [3.383, 9.718, 14.397], [9.59, 3.572, 8.611], [6.321, 9.27, 5.351], [5.696, 1.177, 11.183], [9.541, 9.507, 8.192], [2.078, 0.514, 10.791], [3.066, 2.214, 6.051], [1.238, 3.815, 10.041], [0.346, 6.641, 5.893], [5.012, 10.059, 18.573], [9.978, 2.045, 17.009], [8.819, 8.924, 15.24], [3.143, 0.859, 21.217], [8.177, 3.608, 17.664], [8.393, 9.95, 20.739], [4.72, 4.734, 18.541], [6.642, 7.546, 22.752], [8.317, 10.127, 18.629], [6.558, 5.937, 19.101], [4.454, 0.47, 16.778], [6.424, 7.204, 17.164], [10.143, 6.106, 21.228], [3.139, 4.732, 22.702], [8.396, 3.442, 22.325], [10.096, 0.987, 18.983], [4.894, 8.693, 22.323], [6.915, 8.758, 18.405], [1.394, 7.222, 20.936], [4.892, 1.977, 20.932], [4.893, 7.225, 20.934], [3.141, 9.983, 22.685], [10.175, 6.847, 13.642], [8.459, 5.274, 18.61], [3.106, 5.91, 19.058], [6.59, 0.683, 19.141], [5.824, 5.262, 16.856], [6.462, 0.048, 14.794], [10.141, 7.545, 22.751], [3.143, 6.106, 21.229], [1.662, 9.235, 16.942], [1.311, 10.336, 18.553], [6.198, 7.708, 15.258], [0.3, 3.887, 16.933], [6.642, 6.109, 21.226], [10.359, 8.181, 16.394], [10.147, 2.292, 22.745], [10.01, 8.992, 18.21], [8.393, 8.696, 22.323], [5.533, 2.918, 15.393], [8.398, 4.701, 20.746], [1.397, 1.976, 20.927], [1.388, 9.948, 20.738], [3.086, 4.239, 17.139], [6.645, 9.988, 22.695], [2.763, 2.055, 14.771], [4.898, 9.949, 20.739], [10.148, 4.734, 22.703], [1.466, 5.252, 17.916], [3.143, 2.289, 22.752], [4.729, 8.454, 17.306], [8.015, 5.209, 14.643], [4.888, 4.698, 20.746], [4.892, 3.442, 22.327], [0.804, 6.399, 16.42], [6.643, 4.735, 22.697], [8.369, 0.472, 14.893], [3.999, 2.471, 16.49], [7.164, 3.87, 15.848], [3.186, 0.276, 19.143], [8.392, 7.225, 20.934], [10.145, 0.857, 21.219], [6.643, 2.295, 22.748], [1.393, 8.692, 22.323], [6.643, 0.86, 21.22], [3.145, 7.542, 22.754], [10.142, 9.986, 22.694], [8.394, 1.976, 20.932], [8.782, 2.689, 15.344], [8.301, 0.741, 16.998], [1.396, 3.441, 22.325], [1.393, 4.697, 20.743], [10.255, 4.793, 14.826], [0.925, 8.788, 14.68], [1.565, 1.354, 17.209], [5.002, 9.44, 15.381], [7.912, 7.327, 13.898], [4.206, 5.197, 12.392], [8.432, 6.673, 17.124], [10.305, 5.809, 19.078], [10.388, 0.7, 15.497], [0.806, 8.991, 12.14], [1.848, 0.116, 15.321]]}, "structure_after_r2SCAN": {"cell_angstrom": [10.5, 10.5, 28.0], "elements": "O O Si O O O O O O Si Si O Si Si Si O O O Si O O O Si O O O Si Si O O Si O O O Si O Si O O Si O O O O O Si O Si O Si Si O O Si Si Si O O O O O Si O O O O Si Si O O O O Hf Hf O Hf O O Hf O Hf O O Hf Hf O Hf O Hf O O O O O O Hf O O O O O Hf O Hf O O Hf Hf O O Hf O O O O O O O O O Hf O O O O Hf O O Hf Hf Hf O O Hf O Hf Hf O O O O O Hf O Dy O O Zr Dy O O O O O Zr", "tags": "10000100011111010100010000011110100100011101110110011100100100010010101011121212111122212122221111112211112121212221212212112212111122222222112211111111111", "positions_angstrom": [[4.948, 4.303, 10.163], [2.27, 1.735, 8.436], [4.449, 5.534, 6.238], [8.019, 7.15, 5.245], [8.524, 3.012, 6.47], [10.092, 5.599, 10.416], [5.318, 6.712, 5.497], [0.569, 9.319, 8.686], [6.514, 10.289, 7.736], [3.065, 0.807, 9.522], [3.296, 6.681, 11.998], [5.796, 8.71, 9.769], [0.865, 0.309, 11.71], [0.952, 8.167, 13.351], [6.81, 8.898, 8.553], [8.507, 1.274, 12.96], [5.598, 1.404, 5.873], [8.332, 9.036, 9.168], [6.651, 0.181, 6.138], [6.735, 7.722, 7.443], [9.37, 0.597, 7.889], [5.465, 2.656, 12.052], [8.494, 4.187, 7.583], [1.124, 5.967, 8.361], [9.398, 8.479, 6.936], [2.342, 7.92, 7.214], [1.857, 1.486, 6.848], [10.037, 3.958, 10.121], [4.527, 1.306, 10.012], [0.898, 3.979, 13.464], [8.676, 1.587, 11.413], [7.057, 4.287, 8.283], [2.991, 3.113, 12.026], [2.818, 5.676, 6.144], [5.484, 4.293, 8.628], [1.202, 1.301, 13.019], [4.62, 2.615, 6.37], [8.17, 0.663, 5.701], [8.886, 5.684, 7.166], [5.639, 8.752, 11.387], [2.257, 7.196, 13.159], [6.893, 8.116, 12.124], [1.88, 10.378, 6.616], [4.276, 7.917, 11.706], [9.974, 0.692, 10.954], [1.188, 5.561, 9.917], [4.791, 5.529, 7.833], [1.953, 2.811, 13.238], [5.461, 10.32, 11.888], [1.972, 9.331, 7.849], [1.638, 6.504, 6.894], [9.153, 3.136, 11.173], [4.965, 3.369, 18.097], [4.401, 3.857, 11.651], [9.27, 1.555, 6.566], [6.573, 7.714, 5.824], [2.346, 6.332, 10.711], [0.367, 1.914, 6.289], [4.869, 4.063, 5.638], [7.246, 1.33, 10.653], [4.868, 2.918, 7.972], [9.285, 6.987, 6.284], [3.149, 9.836, 8.841], [3.378, 10.164, 14.286], [9.59, 3.572, 8.611], [6.321, 9.27, 5.351], [5.68, 1.271, 11.172], [9.541, 9.507, 8.192], [2.126, 0.611, 10.8], [3.066, 2.214, 6.051], [1.194, 3.91, 10.093], [0.346, 6.641, 5.893], [5.028, 10.609, 18.46], [10.01, 2.527, 16.922], [8.833, 9.363, 15.168], [3.16, 1.449, 21.107], [8.2, 4.139, 17.574], [8.41, 10.541, 20.628], [4.74, 5.245, 18.423], [6.659, 8.136, 22.642], [8.328, 10.668, 18.544], [6.584, 6.503, 18.99], [4.402, 0.952, 16.655], [6.444, 7.739, 17.075], [10.16, 6.697, 21.118], [3.156, 5.323, 22.592], [8.414, 4.032, 22.215], [10.118, 1.539, 18.883], [4.912, 9.284, 22.212], [6.936, 9.312, 18.295], [1.412, 7.813, 20.826], [4.909, 2.568, 20.821], [4.911, 7.815, 20.824], [3.158, 10.573, 22.575], [10.18, 7.18, 13.647], [8.475, 5.81, 18.502], [3.136, 6.463, 18.944], [6.593, 1.238, 19.032], [5.881, 5.773, 16.765], [6.465, 0.564, 14.794], [10.159, 8.135, 22.641], [3.16, 6.696, 21.118], [1.683, 9.692, 16.906], [1.34, 10.864, 18.458], [6.221, 8.206, 15.164], [0.327, 4.364, 16.88], [6.659, 6.699, 21.115], [10.339, 8.622, 16.373], [10.164, 2.882, 22.635], [10.012, 9.538, 18.145], [8.41, 9.287, 22.213], [5.447, 3.434, 15.276], [8.415, 5.291, 20.635], [1.414, 2.567, 20.816], [1.406, 10.539, 20.628], [3.097, 4.734, 17.073], [6.662, 10.579, 22.584], [2.687, 2.458, 14.684], [4.916, 10.54, 20.629], [10.165, 5.325, 22.592], [1.487, 5.76, 17.865], [3.16, 2.879, 22.642], [4.761, 8.966, 17.214], [8.006, 5.631, 14.632], [4.906, 5.289, 20.636], [4.91, 4.032, 22.216], [0.828, 6.868, 16.371], [6.661, 5.326, 22.586], [8.394, 0.87, 14.863], [3.938, 2.956, 16.396], [7.132, 4.289, 15.785], [3.211, 0.841, 19.041], [8.409, 7.816, 20.824], [10.162, 1.448, 21.108], [6.66, 2.885, 22.638], [1.41, 9.283, 22.213], [6.66, 1.45, 21.11], [3.163, 8.133, 22.644], [10.16, 10.577, 22.583], [8.412, 2.567, 20.822], [8.813, 3.156, 15.247], [8.294, 1.289, 16.929], [1.413, 4.032, 22.214], [1.41, 5.288, 20.633], [10.242, 5.16, 14.774], [0.964, 9.134, 14.656], [1.615, 1.85, 17.112], [5.004, 9.916, 15.271], [7.941, 7.702, 13.862], [4.177, 5.336, 12.375], [8.487, 7.249, 17.034], [10.309, 6.364, 18.98], [10.402, 1.11, 15.471], [0.783, 9.239, 12.129], [1.854, 0.508, 15.256]]}, "notes_on_the_results": {"known_limit": "Where our DFT code holds a lanthanide's 4f shell in the core, it uses pslibrary's PAW files with an added f projector. That projector was set by agreement with VASP, so a repeat in VASP isn't wholly independent. "}, "run_times": ["melt and quench of 2 cells with the learned potential PET-MAD, 64 runs (155 atoms): 1,913 to 5,503 s each on 4 vCPUs (AMD EPYC, Intel Xeon).", "r²SCAN relaxation in our DFT code, 128 runs (155 atoms): 96 to 713 s each on 16 vCPUs (AMD EPYC, Intel Xeon).", "HSE06 single point in our DFT code, 4 runs (155 atoms): 552 to 812 s each on 16 vCPUs (AMD EPYC)."]}